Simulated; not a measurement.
{"material": "NiRhP", "space_group": "P4/nmm (129)", "method": "Plane-wave PAW DFT in our DFT code, on a perfect, fully ordered crystal, which may really be disordered, or stable only at another pressure or temperature. The main method, r²SCAN, relaxed it at 0 K within its space group, and searched its primitive cell for a lower electronic or magnetic state. Its Fermi surface is in r²SCAN, PBEsol, LAK (the meta-GGA of Lebeda, Aschebrock and Kümmel), HSE06 and r²SCAN with spin–orbit coupling, all from that structure and any moments, with no further search. Spin–orbit coupling is left out unless it's named. The interpolated bands were cut into sheets at a row of energies, for a thermal mean at 295 K, and Chambers's formula was summed over the electrons' semiclassical orbits on them, without magnetic breakdown. Except in any section on phonons, the scattering isn't calculated. Every state is assumed to have either the same mean free path λ or the same relaxation time, whose size then cancels from the weak-field Hall coefficient.", "definitions": "The Hall tensor R is that of E = (R B) × J, and is negative for electrons. Its mean is a third of its trace. The Hall density is 1/|eR|, from that mean, and counts the carriers only for a single round pocket. ρλ is the resistivity times an equal path, and its mean is that of the mean conductivity. The Hall mobility is the size of the mean R over the mean resistivity, so in an anisotropic metal it mixes directions. It's left out where the anisotropy is extreme, or puts it above the mobility for every choice of axes. The ballistic conductance is per area of the named plane. x lies along a, y in the plane of a and b, and z at right angles to both.", "tests": "Our tests, as shares of a Hall tensor's largest component (or of 0.5e-10 m³/C, if that is more), for assumed scattering: in the main method, finer meshes and sheets moved about 4,000 metals' tensors at 0 K by a median 0.3%, about one in 100 by over 10%, and the worst by 56%. Our own sum over the triangles stands in for the orbits where the usual sheets failed, where ρλ differs over tenfold between directions, or where the tensors at 0 and 295 K lie very far apart. In PBEsol, VASP with BoltzTraP2 repeated 131 cells of up to 8 atoms within a median 2.5% for equal paths and 5% for equal times, though a tenth were over about 20% off, and the worst 73%. The finer settings moved the mean transverse magnetoresistance at 100 T nm by a median 0.3% of itself and up to 20%, where it's over 0.001%. HSE06's k-mesh is twice as coarse as the others', and neither it nor the phonons' meshes were tested.", "lab_check": "Our Hall coefficients missed their lab check, which was fixed beforehand for equal paths. In 15 nonmagnetic compounds at room temperature, two of them silicides and none an aluminide, the main method's differed from the measured ones by a median 59%, with one sign wrong, and 5 of 14 elements' signs were wrong too. For equal times the compounds' differed by 57%, with no sign wrong. With the phonons' own scattering they differed by 39%, with no sign wrong, in the 14 that gave a value. Most of the measurements are of films or were read off figures, and three doubtful ones were left out. Other studies of three of our worst misses, which we looked for only afterwards, differ from those used by up to tenfold and lie nearer to ours, so these figures may overstate our errors up to twofold.", "doubts": ["Some of these results are doubtful; see the notes after them."], "with_the_phonons'_scattering": {"method": "The linearised Boltzmann equation was solved at 295 K, at each functional's own 0 K lattice and without spin–orbit coupling, with harmonic phonons and their couplings from density-functional perturbation theory. It leaves out thermal expansion, anharmonicity, defects and all other scattering. The mean free path is ρλ over the resistivity, averaged over three axes.", "by_method": {"r²SCAN": {"Hall_coefficient_1e-10_m3_C": {"field along a": -5.76, "field along c": -1.42, "mean": -4.32}, "resistivity_uohm_cm": {"along a": 19.9, "along c": 19.2, "mean": 19.7}, "mean_free_path_nm": 16.0, "Hall_mobility_cm2_V_s": 22.0, "cell_lengths_A": [3.491, 3.491, 5.832]}}, "the_resistivity's_lab_check": "This method missed its lab check. At room temperature the main method differed from the measured phonon-limited resistivities of 10 compounds by a factor of 1.6 on average (7 too low). Studies of one compound can differ by 70%. It differed from 16 less certain values, most of which include defects' resistance, by a factor of 1.9 on average (15 too low)."}, "Hall_coefficient_at_295_K_for_assumed_scattering_1e-10_m3_C": {"r²SCAN": {"equal_mean_free_paths": {"field along a": -2.43, "field along c": 1.32, "mean": -1.18}, "equal_relaxation_times": {"field along a": -2.23, "field along c": 4.46, "mean": 0.001}}, "PBEsol": {"equal_mean_free_paths": {"field along a": -2.25, "field along c": 1.32, "mean": -1.06}, "equal_relaxation_times": {"field along a": -2.6, "field along c": 3.71, "mean": -0.496}}, "LAK": {"equal_mean_free_paths": {"field along a": -2.53, "field along c": 1.4, "mean": -1.22}, "equal_relaxation_times": {"field along a": -1.99, "field along c": 5.01, "mean": 0.344}}, "HSE06": {"equal_mean_free_paths": {"field along a": -2.86, "field along c": 1.05, "mean": -1.56}, "equal_relaxation_times": {"field along a": -0.441, "field along c": 6.45, "mean": 1.86}}, "r²SCAN with spin–orbit coupling": {"equal_mean_free_paths": {"field along a": -2.5, "field along c": 1.37, "mean": -1.21}, "equal_relaxation_times": {"field along a": -2.23, "field along c": 4.64, "mean": 0.062}}}, "its_mean_for_equal_paths": {"sign": "All 5 methods with a value have it negative, though they share that assumption.", "range_across_methods_1e-10_m3_C": 0.5, "as_percent_of_their_mean_size": 40.0, "equal_times_give_the_opposite_sign_in": ["LAK", "HSE06", "r²SCAN with spin–orbit coupling"]}, "from_that_mean": {"r²SCAN": {"sign": "as of electrons", "Hall_density_1e22_per_cm3": 5.3, "Hall_density_per_atom": 0.628, "Hall_mobility_for_each_nm_of_path_cm2_V_s": 0.377}, "PBEsol": {"sign": "as of electrons", "Hall_density_1e22_per_cm3": 5.89, "Hall_density_per_atom": 0.697, "Hall_mobility_for_each_nm_of_path_cm2_V_s": 0.352}}, "by_band_in_r²SCAN_for_equal_paths": {"about": "The bands near the Fermi level, upwards in energy, but for those with next to no part. Two that a screw axis sticks together on a face of the zone count as one.", "bands": [{"percent_of_the_conductivity": 46.2, "part_of_the_mean_Hall_coefficient_1e-10_m3_C": 6.7}, {"percent_of_the_conductivity": 53.8, "part_of_the_mean_Hall_coefficient_1e-10_m3_C": -7.88}]}, "magnetoresistance": {"about": "The rise of the resistivity in a field, in % and to no finer than 0.001, for equal paths. It depends only on the field times the path. A mean is over fields and currents along x, y and z. These values have no lab check.", "transverse_mean": {"r²SCAN": {"100 T nm": 1.1, "1000 T nm": 39.0}, "PBEsol": {"100 T nm": 1.2, "1000 T nm": 39.0}, "LAK": {"100 T nm": 1.0, "1000 T nm": 39.0}, "HSE06": {"100 T nm": 0.94, "1000 T nm": 39.0}, "r²SCAN with spin–orbit coupling": {"100 T nm": 1.0, "1000 T nm": 39.0}}, "longitudinal_mean": {"r²SCAN": {"100 T nm": 1.1, "1000 T nm": 23.0}, "PBEsol": {"100 T nm": 1.3, "1000 T nm": 24.0}, "LAK": {"100 T nm": 0.94, "1000 T nm": 23.0}, "HSE06": {"100 T nm": 0.73, "1000 T nm": 22.0}, "r²SCAN with spin–orbit coupling": {"100 T nm": 0.88, "1000 T nm": 23.0}}, "in_r²SCAN_at_100_T_nm": {"field along x": {"current along x": 1.5, "current along y": 1.8, "current along z": 0.55}, "field along y": {"current along x": 1.8, "current along y": 1.5, "current along z": 0.55}, "field along z": {"current along x": 0.94, "current along y": 0.94, "current along z": 0.16}}}, "Fermi_surface": {"r²SCAN": {"rho_lambda_1e-16_ohm_m2": {"along a": 29.7, "along c": 35.0, "mean": 31.3}, "mean_speed_1e5_m_s": 6.51, "ballistic_conductance_1e15_S_m2": {"(001)": 0.224, "(100)": 0.255, "(110)": 0.244, "(101)": 0.242, "(111)": 0.241}}, "PBEsol": {"rho_lambda_1e-16_ohm_m2": {"along a": 28.1, "along c": 35.3, "mean": 30.2}, "mean_speed_1e5_m_s": 6.31, "ballistic_conductance_1e15_S_m2": {"(001)": 0.228, "(100)": 0.269, "(110)": 0.254, "(101)": 0.252, "(111)": 0.251}}, "LAK": {"rho_lambda_1e-16_ohm_m2": {"along a": 30.8, "along c": 34.5, "mean": 31.9}, "mean_speed_1e5_m_s": 6.42, "ballistic_conductance_1e15_S_m2": {"(001)": 0.224, "(100)": 0.247, "(110)": 0.239, "(101)": 0.236, "(111)": 0.235}}, "HSE06": {"rho_lambda_1e-16_ohm_m2": {"along a": 34.5, "along c": 35.9, "mean": 35.0}, "mean_speed_1e5_m_s": 7.91, "ballistic_conductance_1e15_S_m2": {"(001)": 0.21, "(100)": 0.219, "(110)": 0.218, "(101)": 0.214, "(111)": 0.214}}, "r²SCAN with spin–orbit coupling": {"rho_lambda_1e-16_ohm_m2": {"along a": 30.1, "along c": 34.5, "mean": 31.5}, "mean_speed_1e5_m_s": 6.42, "ballistic_conductance_1e15_S_m2": {"(001)": 0.225, "(100)": 0.251, "(110)": 0.241, "(101)": 0.241, "(111)": 0.239}}}, "at_0_K": {"Hall_coefficient_1e-10_m3_C": {"r²SCAN": {"equal_mean_free_paths": {"field along a": -2.52, "field along c": 1.33, "mean": -1.24}, "equal_relaxation_times": {"field along a": -2.21, "field along c": 4.5, "mean": 0.027}}}, "largest_change_of_a_component_with_finer_meshes_and_sheets_in_r²SCAN": {"equal_mean_free_paths": {"1e-10_m3_C": 0.006, "percent_of_the_largest_component": 0.2}, "equal_relaxation_times": {"1e-10_m3_C": 0.001, "percent_of_the_largest_component": 0.0}}}, "second_code": {"method": "VASP 6.6.1's PBEsol bands on the same structure, interpolated by BoltzTraP2 and summed at 295 K by our own code. That interpolation converges slowly where bands cross, so its values on a coarser mesh are given too.", "Hall_coefficient_1e-10_m3_C_from_6048_distinct_k_points": {"equal_mean_free_paths": {"field along a": -2.24, "field along c": 1.31, "mean": -1.05}, "equal_relaxation_times": {"field along a": -2.58, "field along c": 3.67, "mean": -0.497}}, "Hall_coefficient_1e-10_m3_C_from_2520_distinct_k_points": {"equal_mean_free_paths": {"field along a": -2.24, "field along c": 1.31, "mean": -1.05}, "equal_relaxation_times": {"field along a": -2.58, "field along c": 3.62, "mean": -0.515}}, "largest_difference_from_dft's_PBEsol_as_percent_of_its_largest_component": {"equal_mean_free_paths": 0.6, "equal_relaxation_times": 1.1}}, "copper_calculated_likewise": {"Hall_coefficient_at_295_K_1e-10_m3_C": {"with_the_phonons'_scattering": {"r²SCAN": -0.399, "PBEsol": -0.389, "RPBE": -0.477}, "equal_mean_free_paths": {"r²SCAN": -0.357, "PBEsol": -0.358, "LAK": -0.35, "HSE06": -0.375}, "equal_relaxation_times": {"r²SCAN": -0.452, "PBEsol": -0.453, "LAK": -0.444, "HSE06": -0.472}}, "transverse_magnetoresistance_at_100_T_nm_percent": {"r²SCAN": 0.027, "PBEsol": 0.027, "LAK": 0.027, "HSE06": 0.028}}, "structure_in_r²SCAN": {"conventional_cell": {"lengths_A": [3.4913, 3.4913, 5.8319], "angles_deg": [90.0, 90.0, 90.0]}, "primitive_vectors_A": [[3.4913, 0.0, 0.0], [0.0, 3.4913, 0.0], [0.0, 0.0, 5.8319]], "fractional_sites": [["Ni", 0.0, 0.0, 0.0], ["Ni", 0.5, 0.5, 0.0], ["Rh", 0.5, 0.0, 0.3683], ["Rh", 0.0, 0.5, 0.6317], ["P", 0.5, 0.0, 0.753], ["P", 0.0, 0.5, 0.247]]}, "notes_on_the_results": {"doubts": ["For a field along at least one axis, the Hall coefficient's sign depends on the scattering.", "In r²SCAN its bands' parts of the mean Hall coefficient for equal paths nearly cancel, so unequal scattering could change even its sign."]}, "run_times": ["r²SCAN relaxation of the crystal, with a search for lower electronic states, in our DFT code (6 atoms): 96 s on 32 vCPUs (AMD EPYC).", "r²SCAN Fermi sheets at 295 K, with their orbits in a magnetic field, in our DFT code (6 atoms): 19 s on 16 vCPUs (AMD EPYC).", "r²SCAN Fermi sheets at 0 K, with their orbits in a magnetic field, in our DFT code, 2 runs (6 atoms): 13 to 35 s each on 16 vCPUs (AMD EPYC 9755, Intel Xeon).", "PBEsol Fermi sheets at 295 K, with their orbits in a magnetic field, in our DFT code (6 atoms): 27 s on 16 vCPUs (AMD EPYC).", "LAK Fermi sheets at 295 K, with their orbits in a magnetic field, in our DFT code (6 atoms): 31 s on 16 vCPUs (AMD EPYC 9755).", "HSE06 Fermi sheets at 295 K, with their orbits in a magnetic field, in our DFT code (6 atoms): 32 s on 16 vCPUs (AMD EPYC 9R45).", "r²SCAN with spin–orbit coupling Fermi sheets at 295 K, with their orbits in a magnetic field, in our DFT code (6 atoms): 83 s on 16 vCPUs (Intel Xeon).", "r²SCAN phonons and their Hall coefficient, in our DFT code (6 atoms): 4,568 s on 32 vCPUs (Intel Xeon)."]}